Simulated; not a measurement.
{"material": "amorphous Mg₀.₉P₀.₁O₁.₁₅ on GaN", "family": "amorphous insulators on GaN and silicon carbide", "design": {"channel": "GaN", "host": "Mg", "guest": "P", "share": 0.1, "nitrogen": 0}, "what": "one periodic stack of amorphous Mg₀.₉P₀.₁O₁.₁₅ and GaN(0001), with two interfaces", "formula": "Ga120Mg56H18N120O80P6", "method": "Quenched from the melt with the learned potential PET-MAD, and partly relaxed in r²SCAN with the channel's inner planes held. The barriers use this stack's line-up, HSE06 edges for the channel, and dielectric-dependent PBE0 edges for the vibrating glass. The channel is two mirrored halves, whose backs are capped with hydrogen and face each other across a gap.", "check_against_measurements": {"summary": "Barriers for holes were compared with 18 photoemission values from three groups, mostly of simple oxides on GaN. A change of insulator within one group's values was 0.63 eV off, against 1.03 eV for predicting no change, but among the metal oxides alone it was hardly better than predicting no change. Barriers for electrons failed the same check (1.6 eV off, no better than no change), and oxynitrides, the interface's own dipole and the other properties are unchecked.", "properties": {"barrier for holes": {"bar": "missed, with an error in a change of 0.63 eV, where 0.5 was allowed and predicting no change gives 1.03", "least_change_taken_as_resolved": "0.65 eV"}}, "failed": {"barrier for electrons": "an error in a change of 1.63 eV, against a bar of 0.50 and 1.60 for predicting no change"}}, "known_limit": "Against 12 measured cases on GaN and SiC, ten of this method's conduction edges were within about 0.8 eV, as often high as low. MgO's was about 3 eV too low, and that of an oxide of Al and Ti 1.5 eV too high. So a change in the barrier for electrons between insulators was no better than predicting none.", "caveats": ["By our own rule, a cell is partly crystallised if its cations' strongest Bragg peak is over half a perfect crystal's. Glassy ones have 0.15 to 0.4 of it, and some lie between.", "The hybrid's gaps of these glasses can miss those of real films by about 2 eV either way. Silica's is 9.9 eV against a measured 8.9 (Afanas'ev and Stesmans, 2000), and MgO's barriers on GaN are 2.3 eV for holes and 0.1 for electrons, against a measured 1.2 and 2.8 (Supardan and colleagues, 2019)."], "why_null": "On GaN, this method put the conduction edge about 3 eV too low for MgO, and 1.5 eV too high for an oxide of Al and Ti, so it gives no barrier for electrons for insulators like those.", "against_photoemission": "This very pair wasn't compared. In the check's MgO on GaN, the insulator's conduction edge over the channel's valence edge is 2.91 eV below one group's measured value, and the barrier for holes is 1.12 eV above one group's measured value. This design may miss by another amount.", "quench_ps": 13.8, "partly_crystallised": false, "strongest_bragg_peak_of_the_cations": 0.282, "barriers_ev": {"electrons": null, "holes": 1.369}, "r2scan_gap_at_one_k_point_ev": 1.598, "largest_force_left_ev_angstrom": 0.048, "structure_from_learned_potential": {"lattice_angstrom": [[9.567, 5.524, 0.0], [-9.567, 5.524, 0.0], [0.0, 0.0, 46.52]], "sites_fractional": [["Ga", 0.994, 0.4905, 0.6028], ["Ga", 0.1638, 0.8307, 0.6025], ["Ga", 0.9954, 0.9966, 0.6033], ["Ga", 0.1628, 0.3307, 0.6031], ["Ga", 0.3309, 0.6633, 0.6027], ["Ga", 0.3296, 0.1633, 0.5992], ["Ga", 0.4972, 0.4942, 0.5996], ["Ga", 0.6612, 0.8266, 0.6043], ["Ga", 0.4968, 0.9964, 0.604], ["Ga", 0.6641, 0.3303, 0.5986], ["Ga", 0.8334, 0.6648, 0.604], ["Ga", 0.8267, 0.1609, 0.6031], ["N", 0.1623, 0.6622, 0.5895], ["N", 0.3312, 0.9969, 0.5892], ["N", 0.1627, 0.1637, 0.5892], ["N", 0.3313, 0.496, 0.5892], ["N", 0.4977, 0.8309, 0.5896], ["N", 0.4964, 0.3295, 0.5871], ["N", 0.6641, 0.6618, 0.5896], ["N", 0.8274, 0.9941, 0.5899], ["N", 0.6623, 0.1619, 0.5887], ["N", 0.8311, 0.4981, 0.5891], ["N", 0.9981, 0.8316, 0.5892], ["N", 0.9948, 0.325, 0.5887], ["Ga", 0.1661, 0.6661, 0.5474], ["Ga", 0.3334, 0.9987, 0.5469], ["Ga", 0.1652, 0.1662, 0.547], ["Ga", 0.3325, 0.4996, 0.5469], ["Ga", 0.5001, 0.8332, 0.5476], ["Ga", 0.4996, 0.3331, 0.5455], ["Ga", 0.6674, 0.6672, 0.5473], ["Ga", 0.8325, 0.9992, 0.5477], ["Ga", 0.6663, 0.165, 0.5468], ["Ga", 0.8343, 0.5011, 0.547], ["Ga", 0.9999, 0.8333, 0.5474], ["Ga", 0.9992, 0.3322, 0.5471], ["N", 0.0, 0.5, 0.5335], ["N", 0.1667, 0.8333, 0.5335], ["N", 0.0, 0.0, 0.5335], ["N", 0.1667, 0.3333, 0.5335], ["N", 0.3333, 0.6667, 0.5335], ["N", 0.3333, 0.1667, 0.5335], ["N", 0.5, 0.5, 0.5335], ["N", 0.6667, 0.8333, 0.5335], ["N", 0.5, 0.0, 0.5335], ["N", 0.6667, 0.3333, 0.5335], ["N", 0.8333, 0.6667, 0.5335], ["N", 0.8333, 0.1667, 0.5335], ["Ga", 0.0, 0.5, 0.4915], ["Ga", 0.1667, 0.8333, 0.4915], ["Ga", 0.0, 0.0, 0.4915], ["Ga", 0.1667, 0.3333, 0.4915], ["Ga", 0.3333, 0.6667, 0.4915], ["Ga", 0.3333, 0.1667, 0.4915], ["Ga", 0.5, 0.5, 0.4915], ["Ga", 0.6667, 0.8333, 0.4915], ["Ga", 0.5, 0.0, 0.4915], ["Ga", 0.6667, 0.3333, 0.4915], ["Ga", 0.8333, 0.6667, 0.4915], ["Ga", 0.8333, 0.1667, 0.4915], ["N", 0.1667, 0.6667, 0.4777], ["N", 0.3333, 1.0, 0.4777], ["N", 0.1667, 0.1667, 0.4777], ["N", 0.3333, 0.5, 0.4777], ["N", 0.5, 0.8333, 0.4777], ["N", 0.5, 0.3333, 0.4777], ["N", 0.6667, 0.6667, 0.4777], ["N", 0.8333, 1.0, 0.4777], ["N", 0.6667, 0.1667, 0.4777], ["N", 0.8333, 0.5, 0.4777], ["N", 0.0, 0.8333, 0.4777], ["N", 1.0, 0.3333, 0.4777], ["Ga", 0.1667, 0.6667, 0.4356], ["Ga", 0.3333, 1.0, 0.4356], ["Ga", 0.1667, 0.1667, 0.4356], ["Ga", 0.3333, 0.5, 0.4356], ["Ga", 0.5, 0.8333, 0.4356], ["Ga", 0.5, 0.3333, 0.4356], ["Ga", 0.6667, 0.6667, 0.4356], ["Ga", 0.8333, 1.0, 0.4356], ["Ga", 0.6667, 0.1667, 0.4356], ["Ga", 0.8333, 0.5, 0.4356], ["Ga", 0.0, 0.8333, 0.4356], ["Ga", 1.0, 0.3333, 0.4356], ["N", 0.0, 0.5, 0.4219], ["N", 0.1667, 0.8333, 0.4219], ["N", 0.0, 0.0, 0.4219], ["N", 0.1667, 0.3333, 0.4219], ["N", 0.3333, 0.6667, 0.4219], ["N", 0.3333, 0.1667, 0.4219], ["N", 0.5, 0.5, 0.4219], ["N", 0.6667, 0.8333, 0.4219], ["N", 0.5, 0.0, 0.4219], ["N", 0.6667, 0.3333, 0.4219], ["N", 0.8333, 0.6667, 0.4219], ["N", 0.8333, 0.1667, 0.4219], ["Ga", 0.0, 0.5, 0.3798], ["Ga", 0.1667, 0.8333, 0.3798], ["Ga", 0.0, 0.0, 0.3798], ["Ga", 0.1667, 0.3333, 0.3798], ["Ga", 0.3333, 0.6667, 0.3798], ["Ga", 0.3333, 0.1667, 0.3798], ["Ga", 0.5, 0.5, 0.3798], ["Ga", 0.6667, 0.8333, 0.3798], ["Ga", 0.5, 0.0, 0.3798], ["Ga", 0.6667, 0.3333, 0.3798], ["Ga", 0.8333, 0.6667, 0.3798], ["Ga", 0.8333, 0.1667, 0.3798], ["N", 0.1667, 0.6667, 0.366], ["N", 0.3333, 1.0, 0.366], ["N", 0.1667, 0.1667, 0.366], ["N", 0.3333, 0.5, 0.366], ["N", 0.5, 0.8333, 0.366], ["N", 0.5, 0.3333, 0.366], ["N", 0.6667, 0.6667, 0.366], ["N", 0.8333, 1.0, 0.366], ["N", 0.6667, 0.1667, 0.366], ["N", 0.8333, 0.5, 0.366], ["N", 0.0, 0.8333, 0.366], ["N", 1.0, 0.3333, 0.366], ["H", 0.3333, 1.0, 0.3441], ["H", 0.1667, 0.1667, 0.3441], ["H", 0.3333, 0.5, 0.3441], ["H", 0.5, 0.8333, 0.3441], ["H", 0.6667, 0.6667, 0.3441], ["H", 0.6667, 0.1667, 0.3441], ["H", 0.8333, 0.5, 0.3441], ["H", 0.0, 0.8333, 0.3441], ["H", 1.0, 0.3333, 0.3441], ["Ga", 0.0077, 0.5127, 0.9981], ["Ga", 0.175, 0.8437, 0.9998], ["Ga", 0.0046, 0.0091, 0.998], ["Ga", 0.1731, 0.3448, 0.0005], ["Ga", 0.3396, 0.6762, 0.9996], ["Ga", 0.3371, 0.1778, 0.0003], ["Ga", 0.5087, 0.5092, 1.0], ["Ga", 0.6741, 0.8393, 0.9976], ["Ga", 0.5078, 0.0083, 0.0085], ["Ga", 0.6769, 0.3438, 0.9995], ["Ga", 0.8413, 0.6754, 0.9989], ["Ga", 0.8436, 0.1771, 0.9972], ["N", 0.1736, 0.6763, 0.0136], ["N", 0.3407, 0.0108, 0.0143], ["N", 0.1693, 0.1736, 0.0138], ["N", 0.3424, 0.5113, 0.014], ["N", 0.5079, 0.8406, 0.0138], ["N", 0.5076, 0.3404, 0.0136], ["N", 0.6752, 0.6748, 0.0138], ["N", 0.8374, 0.0075, 0.0125], ["N", 0.6753, 0.1757, 0.0134], ["N", 0.8409, 0.5091, 0.0134], ["N", 0.0071, 0.843, 0.013], ["N", 0.0056, 0.3452, 0.0136], ["Ga", 0.167, 0.667, 0.0554], ["Ga", 0.332, 0.001, 0.0568], ["Ga", 0.166, 0.1671, 0.0556], ["Ga", 0.3345, 0.501, 0.0557], ["Ga", 0.5011, 0.8315, 0.0565], ["Ga", 0.5012, 0.3345, 0.0556], ["Ga", 0.6681, 0.6677, 0.0554], ["Ga", 0.8339, 0.001, 0.0547], ["Ga", 0.6709, 0.1705, 0.0564], ["Ga", 0.8352, 0.5019, 0.0554], ["Ga", 0.0002, 0.8346, 0.0552], ["Ga", 0.0008, 0.3352, 0.0552], ["N", 0.0, 0.5, 0.0696], ["N", 0.1667, 0.8333, 0.0696], ["N", 0.0, 0.0, 0.0696], ["N", 0.1667, 0.3333, 0.0696], ["N", 0.3333, 0.6667, 0.0696], ["N", 0.3333, 0.1667, 0.0696], ["N", 0.5, 0.5, 0.0696], ["N", 0.6667, 0.8333, 0.0696], ["N", 0.5, 0.0, 0.0696], ["N", 0.6667, 0.3333, 0.0696], ["N", 0.8333, 0.6667, 0.0696], ["N", 0.8333, 0.1667, 0.0696], ["Ga", 0.0, 0.5, 0.1117], ["Ga", 0.1667, 0.8333, 0.1117], ["Ga", 0.0, 0.0, 0.1117], ["Ga", 0.1667, 0.3333, 0.1117], ["Ga", 0.3333, 0.6667, 0.1117], ["Ga", 0.3333, 0.1667, 0.1117], ["Ga", 0.5, 0.5, 0.1117], ["Ga", 0.6667, 0.8333, 0.1117], ["Ga", 0.5, 0.0, 0.1117], ["Ga", 0.6667, 0.3333, 0.1117], ["Ga", 0.8333, 0.6667, 0.1117], ["Ga", 0.8333, 0.1667, 0.1117], ["N", 0.1667, 0.6667, 0.1254], ["N", 0.3333, 1.0, 0.1254], ["N", 0.1667, 0.1667, 0.1254], ["N", 0.3333, 0.5, 0.1254], ["N", 0.5, 0.8333, 0.1254], ["N", 0.5, 0.3333, 0.1254], ["N", 0.6667, 0.6667, 0.1254], ["N", 0.8333, 1.0, 0.1254], ["N", 0.6667, 0.1667, 0.1254], ["N", 0.8333, 0.5, 0.1254], ["N", 0.0, 0.8333, 0.1254], ["N", 1.0, 0.3333, 0.1254], ["Ga", 0.1667, 0.6667, 0.1675], ["Ga", 0.3333, 1.0, 0.1675], ["Ga", 0.1667, 0.1667, 0.1675], ["Ga", 0.3333, 0.5, 0.1675], ["Ga", 0.5, 0.8333, 0.1675], ["Ga", 0.5, 0.3333, 0.1675], ["Ga", 0.6667, 0.6667, 0.1675], ["Ga", 0.8333, 1.0, 0.1675], ["Ga", 0.6667, 0.1667, 0.1675], ["Ga", 0.8333, 0.5, 0.1675], ["Ga", 0.0, 0.8333, 0.1675], ["Ga", 1.0, 0.3333, 0.1675], ["N", 0.0, 0.5, 0.1812], ["N", 0.1667, 0.8333, 0.1812], ["N", 0.0, 0.0, 0.1812], ["N", 0.1667, 0.3333, 0.1812], ["N", 0.3333, 0.6667, 0.1812], ["N", 0.3333, 0.1667, 0.1812], ["N", 0.5, 0.5, 0.1812], ["N", 0.6667, 0.8333, 0.1812], ["N", 0.5, 0.0, 0.1812], ["N", 0.6667, 0.3333, 0.1812], ["N", 0.8333, 0.6667, 0.1812], ["N", 0.8333, 0.1667, 0.1812], ["Ga", 0.0, 0.5, 0.2233], ["Ga", 0.1667, 0.8333, 0.2233], ["Ga", 0.0, 0.0, 0.2233], ["Ga", 0.1667, 0.3333, 0.2233], ["Ga", 0.3333, 0.6667, 0.2233], ["Ga", 0.3333, 0.1667, 0.2233], ["Ga", 0.5, 0.5, 0.2233], ["Ga", 0.6667, 0.8333, 0.2233], ["Ga", 0.5, 0.0, 0.2233], ["Ga", 0.6667, 0.3333, 0.2233], ["Ga", 0.8333, 0.6667, 0.2233], ["Ga", 0.8333, 0.1667, 0.2233], ["N", 0.1667, 0.6667, 0.2371], ["N", 0.3333, 1.0, 0.2371], ["N", 0.1667, 0.1667, 0.2371], ["N", 0.3333, 0.5, 0.2371], ["N", 0.5, 0.8333, 0.2371], ["N", 0.5, 0.3333, 0.2371], ["N", 0.6667, 0.6667, 0.2371], ["N", 0.8333, 1.0, 0.2371], ["N", 0.6667, 0.1667, 0.2371], ["N", 0.8333, 0.5, 0.2371], ["N", 0.0, 0.8333, 0.2371], ["N", 1.0, 0.3333, 0.2371], ["H", 0.3333, 1.0, 0.259], ["H", 0.1667, 0.1667, 0.259], ["H", 0.3333, 0.5, 0.259], ["H", 0.5, 0.8333, 0.259], ["H", 0.6667, 0.6667, 0.259], ["H", 0.6667, 0.1667, 0.259], ["H", 0.8333, 0.5, 0.259], ["H", 0.0, 0.8333, 0.259], ["H", 1.0, 0.3333, 0.259], ["O", 0.6826, 0.9069, 0.6984], ["Mg", 0.3246, 0.97, 0.668], ["Mg", 0.8717, 0.3641, 0.9388], ["Mg", 0.7356, 0.5825, 0.7361], ["O", 0.5487, 0.3642, 0.9124], ["O", 0.1821, 0.2028, 0.9119], ["O", 0.3733, 0.5119, 0.9131], ["O", 0.2588, 0.5893, 0.8648], ["Mg", 0.8446, 0.7815, 0.7813], ["Mg", 0.5463, 0.705, 0.7771], ["O", 0.9981, 0.4748, 0.6415], ["O", 0.6523, 0.0783, 0.8714], ["O", 0.8339, 0.0746, 0.9034], ["O", 0.3966, 0.8917, 0.6951], ["Mg", 0.6048, 0.8445, 0.8279], ["Mg", 0.4827, 0.8109, 0.6667], ["O", 0.3885, 0.1093, 0.8063], ["O", 0.503, 0.456, 0.6436], ["O", 0.1846, 0.3623, 0.9617], ["Mg", 0.8769, 0.5005, 0.8634], ["O", 0.0704, 0.0569, 0.7312], ["O", 0.6901, 0.3488, 0.9594], ["Mg", 0.9896, 0.3114, 0.6601], ["O", 0.9749, 0.1549, 0.6874], ["Mg", 0.3884, 0.8307, 0.7908], ["P", 0.284, 0.3976, 0.7787], ["Mg", 0.1734, 0.0392, 0.9376], ["O", 0.448, 0.1595, 0.8632], ["O", 0.3503, 0.6979, 0.9598], ["Mg", 0.7954, 0.4384, 0.7958], ["O", 0.1014, 0.6346, 0.6937], ["O", 0.1344, 0.8971, 0.9069], ["Mg", 0.3032, 0.7215, 0.7197], ["O", 0.878, 0.6648, 0.8443], ["Mg", 0.8285, 0.9226, 0.7261], ["O", 0.1819, 0.0107, 0.6877], ["Mg", 0.0469, 0.6651, 0.8257], ["O", 0.4651, 0.8132, 0.7495], ["O", 0.6771, 0.1687, 0.7048], ["O", 0.6662, 0.8184, 0.9587], ["O", 0.8628, 0.2043, 0.9591], ["Mg", 0.68, 0.7419, 0.882], ["O", 0.5754, 0.9847, 0.8074], ["O", 0.3355, 0.1871, 0.9607], ["P", 0.0156, 0.524, 0.7165], ["O", 0.3323, 0.8501, 0.8644], ["Mg", 0.1992, 0.4067, 0.8888], ["Mg", 0.1259, 0.2645, 0.7182], ["O", 0.1078, 0.5885, 0.7434], ["P", 0.0894, 0.9459, 0.7152], ["O", 0.851, 0.6799, 0.9585], ["Mg", 0.0232, 0.2029, 0.9388], ["O", 0.5057, 0.2872, 0.684], ["O", 0.5953, 0.8498, 0.8994], ["O", 0.8098, 0.1566, 0.6433], ["O", 0.353, 0.191, 0.6409], ["Mg", 0.8502, 0.1791, 0.7142], ["Mg", 0.9092, 0.2643, 0.8863], ["Mg", 0.3209, 0.0004, 0.888], ["O", 0.0088, 0.383, 0.7079], ["O", 0.0484, 0.2725, 0.8607], ["O", 0.8371, 0.079, 0.7486], ["O", 0.9148, 0.1447, 0.8059], ["Mg", 0.8372, 0.8441, 0.9411], ["Mg", 0.8197, 0.9932, 0.6632], ["O", 0.2191, 0.4366, 0.8039], ["Mg", 0.7456, 0.1158, 0.7851], ["Mg", 0.561, 0.9703, 0.7202], ["Mg", 0.6789, 0.5107, 0.9414], ["Mg", 0.3354, 0.3527, 0.9404], ["Mg", 0.1501, 0.6502, 0.6541], ["O", 0.3247, 0.6546, 0.642], ["O", 0.709, 0.2648, 0.7719], ["O", 0.9409, 0.8443, 0.702], ["Mg", 0.1838, 0.981, 0.8096], ["O", 0.0197, 0.543, 0.9578], ["O", 0.621, 0.3081, 0.6389], ["O", 0.7106, 0.7489, 0.7486], ["O", 0.803, 0.3608, 0.8935], ["O", 0.2398, 0.7047, 0.9103], ["O", 0.0826, 0.6654, 0.8683], ["Mg", 0.5992, 0.2247, 0.8912], ["O", 0.4354, 0.7013, 0.8105], ["O", 0.8706, 0.6236, 0.7725], ["O", 0.8646, 0.4936, 0.7193], ["O", 0.1585, 0.3006, 0.7588], ["O", 0.1414, 0.8696, 0.7337], ["O", 0.8277, 0.7531, 0.9038], ["Mg", 0.026, 0.3326, 0.8231], ["Mg", 0.463, 0.3987, 0.7132], ["Mg", 0.4656, 0.4403, 0.8862], ["O", 0.3951, 0.6432, 0.695], ["O", 0.8368, 0.6792, 0.6429], ["O", 0.5578, 0.5964, 0.8575], ["Mg", 0.9189, 0.9859, 0.8269], ["P", 0.7049, 0.9863, 0.8851], ["O", 0.6193, 0.4093, 0.8144], ["Mg", 0.5049, 0.2188, 0.9428], ["O", 0.0814, 0.9904, 0.8481], ["Mg", 0.9902, 0.8194, 0.8762], ["O", 0.7528, 0.9262, 0.8584], ["O", 0.9958, 0.0003, 0.643], ["Mg", 0.0715, 0.7264, 0.7641], ["O", 0.1867, 0.7978, 0.7985], ["O", 0.5744, 0.3836, 0.7435], ["P", 0.2341, 0.7039, 0.8772], ["O", 0.7142, 0.7734, 0.8084], ["O", 0.6217, 0.5834, 0.7008], ["P", 0.4949, 0.3135, 0.6529], ["O", 0.1651, 0.3317, 0.6426], ["O", 0.0454, 0.377, 0.9153], ["Mg", 0.317, 0.4903, 0.6675], ["Mg", 0.0367, 0.7244, 0.9397], ["Mg", 0.6908, 0.3091, 0.7322], ["O", 0.5159, 0.5096, 0.9604], ["Mg", 0.4943, 0.6655, 0.9415], ["O", 0.3929, 0.5195, 0.7601], ["Mg", 0.1828, 0.5261, 0.9411], ["O", 0.6529, 0.8111, 0.6441], ["O", 0.4928, 0.999, 0.6436], ["O", 0.4567, 0.0532, 0.9206], ["Mg", 0.0052, 0.1134, 0.7724], ["Mg", 0.4932, 0.0574, 0.8348], ["O", 0.3501, 0.315, 0.7908], ["O", 0.1643, 0.8297, 0.6428], ["Mg", 0.5152, 0.2785, 0.781], ["O", 0.0115, 0.9555, 0.7898], ["Mg", 0.5614, 0.7082, 0.718], ["Mg", 0.3675, 0.5403, 0.8371], ["Mg", 0.1525, 0.1687, 0.6658], ["Mg", 0.0006, 0.8366, 0.6599], ["Mg", 0.6894, 0.6004, 0.8293], ["Mg", 0.151, 0.1682, 0.8698], ["O", 0.3228, 0.3472, 0.8564], ["O", 0.1975, 0.8691, 0.9608], ["O", 0.9389, 0.4567, 0.8242], ["O", 0.002, 0.0134, 0.9577], ["Mg", 0.6712, 0.6502, 0.6624], ["Mg", 0.6504, 0.1623, 0.6627], ["Mg", 0.4232, 0.2748, 0.8326], ["Mg", 0.3496, 0.8619, 0.9389], ["O", 0.282, 0.3307, 0.6932]]}, "structure_after_r2scan": {"lattice_angstrom": [[9.567, 5.524, 0.0], [-9.567, 5.524, 0.0], [0.0, 0.0, 46.52]], "sites_fractional": [["Ga", 0.9928, 0.488, 0.6034], ["Ga", 0.1624, 0.828, 0.603], ["Ga", 0.9936, 0.9939, 0.6038], ["Ga", 0.1606, 0.328, 0.6038], ["Ga", 0.3298, 0.6611, 0.6033], ["Ga", 0.3276, 0.1606, 0.5996], ["Ga", 0.4958, 0.4916, 0.6003], ["Ga", 0.6594, 0.8239, 0.6048], ["Ga", 0.4949, 0.994, 0.6047], ["Ga", 0.6627, 0.3281, 0.5993], ["Ga", 0.8315, 0.6623, 0.6045], ["Ga", 0.825, 0.1587, 0.6037], ["N", 0.1613, 0.66, 0.5896], ["N", 0.3297, 0.9946, 0.5894], ["N", 0.1611, 0.1614, 0.5894], ["N", 0.3299, 0.4935, 0.5896], ["N", 0.4963, 0.829, 0.5899], ["N", 0.495, 0.3273, 0.5873], ["N", 0.6624, 0.6592, 0.5898], ["N", 0.826, 0.9921, 0.5902], ["N", 0.6607, 0.16, 0.589], ["N", 0.8298, 0.4958, 0.5894], ["N", 0.9967, 0.8292, 0.5895], ["N", 0.9933, 0.3227, 0.5889], ["Ga", 0.166, 0.6659, 0.5477], ["Ga", 0.3332, 0.9984, 0.5472], ["Ga", 0.1649, 0.166, 0.5473], ["Ga", 0.3323, 0.4993, 0.5473], ["Ga", 0.5, 0.8331, 0.5479], ["Ga", 0.4995, 0.333, 0.5458], ["Ga", 0.6671, 0.6668, 0.5475], ["Ga", 0.8323, 0.999, 0.548], ["Ga", 0.6661, 0.1647, 0.5471], ["Ga", 0.8341, 0.5008, 0.5473], ["Ga", 0.9998, 0.8331, 0.5476], ["Ga", 0.999, 0.3318, 0.5474], ["N", 0.0, 0.5, 0.5335], ["N", 0.1667, 0.8333, 0.5335], ["N", 0.0, 0.0, 0.5335], ["N", 0.1667, 0.3333, 0.5335], ["N", 0.3333, 0.6667, 0.5335], ["N", 0.3333, 0.1667, 0.5335], ["N", 0.5, 0.5, 0.5335], ["N", 0.6667, 0.8333, 0.5335], ["N", 0.5, 0.0, 0.5335], ["N", 0.6667, 0.3333, 0.5335], ["N", 0.8333, 0.6667, 0.5335], ["N", 0.8333, 0.1667, 0.5335], ["Ga", 0.0, 0.5, 0.4915], ["Ga", 0.1667, 0.8333, 0.4915], ["Ga", 0.0, 0.0, 0.4915], ["Ga", 0.1667, 0.3333, 0.4915], ["Ga", 0.3333, 0.6667, 0.4915], ["Ga", 0.3333, 0.1667, 0.4915], ["Ga", 0.5, 0.5, 0.4915], ["Ga", 0.6667, 0.8333, 0.4915], ["Ga", 0.5, 0.0, 0.4915], ["Ga", 0.6667, 0.3333, 0.4915], ["Ga", 0.8333, 0.6667, 0.4915], ["Ga", 0.8333, 0.1667, 0.4915], ["N", 0.1667, 0.6667, 0.4777], ["N", 0.3333, 1.0, 0.4777], ["N", 0.1667, 0.1667, 0.4777], ["N", 0.3333, 0.5, 0.4777], ["N", 0.5, 0.8333, 0.4777], ["N", 0.5, 0.3333, 0.4777], ["N", 0.6667, 0.6667, 0.4777], ["N", 0.8333, 1.0, 0.4777], ["N", 0.6667, 0.1667, 0.4777], ["N", 0.8333, 0.5, 0.4777], ["N", 0.0, 0.8333, 0.4777], ["N", 1.0, 0.3333, 0.4777], ["Ga", 0.1667, 0.6667, 0.4356], ["Ga", 0.3333, 1.0, 0.4356], ["Ga", 0.1667, 0.1667, 0.4356], ["Ga", 0.3333, 0.5, 0.4356], ["Ga", 0.5, 0.8333, 0.4356], ["Ga", 0.5, 0.3333, 0.4356], ["Ga", 0.6667, 0.6667, 0.4356], ["Ga", 0.8333, 1.0, 0.4356], ["Ga", 0.6667, 0.1667, 0.4356], ["Ga", 0.8333, 0.5, 0.4356], ["Ga", 0.0, 0.8333, 0.4356], ["Ga", 1.0, 0.3333, 0.4356], ["N", 0.0, 0.5, 0.4219], ["N", 0.1667, 0.8333, 0.4219], ["N", 0.0, 0.0, 0.4219], ["N", 0.1667, 0.3333, 0.4219], ["N", 0.3333, 0.6667, 0.4219], ["N", 0.3333, 0.1667, 0.4219], ["N", 0.5, 0.5, 0.4219], ["N", 0.6667, 0.8333, 0.4219], ["N", 0.5, 0.0, 0.4219], ["N", 0.6667, 0.3333, 0.4219], ["N", 0.8333, 0.6667, 0.4219], ["N", 0.8333, 0.1667, 0.4219], ["Ga", 0.0, 0.5, 0.3798], ["Ga", 0.1667, 0.8333, 0.3798], ["Ga", 0.0, 0.0, 0.3798], ["Ga", 0.1667, 0.3333, 0.3798], ["Ga", 0.3333, 0.6667, 0.3798], ["Ga", 0.3333, 0.1667, 0.3798], ["Ga", 0.5, 0.5, 0.3798], ["Ga", 0.6667, 0.8333, 0.3798], ["Ga", 0.5, 0.0, 0.3798], ["Ga", 0.6667, 0.3333, 0.3798], ["Ga", 0.8333, 0.6667, 0.3798], ["Ga", 0.8333, 0.1667, 0.3798], ["N", 0.1667, 0.6667, 0.366], ["N", 0.3333, 1.0, 0.366], ["N", 0.1667, 0.1667, 0.366], ["N", 0.3333, 0.5, 0.366], ["N", 0.5, 0.8333, 0.366], ["N", 0.5, 0.3333, 0.366], ["N", 0.6667, 0.6667, 0.366], ["N", 0.8333, 1.0, 0.366], ["N", 0.6667, 0.1667, 0.366], ["N", 0.8333, 0.5, 0.366], ["N", 0.0, 0.8333, 0.366], ["N", 1.0, 0.3333, 0.366], ["H", 0.3333, 1.0, 0.3441], ["H", 0.1667, 0.1667, 0.3441], ["H", 0.3333, 0.5, 0.3441], ["H", 0.5, 0.8333, 0.3441], ["H", 0.6667, 0.6667, 0.3441], ["H", 0.6667, 0.1667, 0.3441], ["H", 0.8333, 0.5, 0.3441], ["H", 0.0, 0.8333, 0.3441], ["H", 1.0, 0.3333, 0.3441], ["Ga", 0.0061, 0.5096, 0.9983], ["Ga", 0.1733, 0.8411, 0.0001], ["Ga", 0.0022, 0.006, 0.9986], ["Ga", 0.1713, 0.3423, 0.0008], ["Ga", 0.3377, 0.6734, 0.9996], ["Ga", 0.3349, 0.1757, 0.0007], ["Ga", 0.508, 0.5076, 0.9995], ["Ga", 0.6723, 0.8368, 0.998], ["Ga", 0.506, 0.0064, 0.0084], ["Ga", 0.6752, 0.3425, 0.9993], ["Ga", 0.8401, 0.6726, 0.9991], ["Ga", 0.8415, 0.1744, 0.9981], ["N", 0.1724, 0.6739, 0.0138], ["N", 0.339, 0.0089, 0.0144], ["N", 0.1673, 0.1714, 0.0141], ["N", 0.3416, 0.5092, 0.0139], ["N", 0.5061, 0.8385, 0.0138], ["N", 0.5062, 0.3389, 0.0136], ["N", 0.6741, 0.6723, 0.0139], ["N", 0.8356, 0.005, 0.013], ["N", 0.6735, 0.1743, 0.0135], ["N", 0.8397, 0.5066, 0.0136], ["N", 0.0058, 0.8407, 0.0133], ["N", 0.0045, 0.3431, 0.0139], ["Ga", 0.1667, 0.6666, 0.0554], ["Ga", 0.3318, 0.0008, 0.0567], ["Ga", 0.1656, 0.1668, 0.0556], ["Ga", 0.3346, 0.5009, 0.0555], ["Ga", 0.5009, 0.8313, 0.0563], ["Ga", 0.5012, 0.3347, 0.0554], ["Ga", 0.6679, 0.6671, 0.0553], ["Ga", 0.8337, 0.0005, 0.0548], ["Ga", 0.6705, 0.1704, 0.0562], ["Ga", 0.8349, 0.5016, 0.0553], ["Ga", 0.9999, 0.8342, 0.0551], ["Ga", 0.0008, 0.3352, 0.0553], ["N", 0.0, 0.5, 0.0696], ["N", 0.1667, 0.8333, 0.0696], ["N", 0.0, 0.0, 0.0696], ["N", 0.1667, 0.3333, 0.0696], ["N", 0.3333, 0.6667, 0.0696], ["N", 0.3333, 0.1667, 0.0696], ["N", 0.5, 0.5, 0.0696], ["N", 0.6667, 0.8333, 0.0696], ["N", 0.5, 0.0, 0.0696], ["N", 0.6667, 0.3333, 0.0696], ["N", 0.8333, 0.6667, 0.0696], ["N", 0.8333, 0.1667, 0.0696], ["Ga", 0.0, 0.5, 0.1117], ["Ga", 0.1667, 0.8333, 0.1117], ["Ga", 0.0, 0.0, 0.1117], ["Ga", 0.1667, 0.3333, 0.1117], ["Ga", 0.3333, 0.6667, 0.1117], ["Ga", 0.3333, 0.1667, 0.1117], ["Ga", 0.5, 0.5, 0.1117], ["Ga", 0.6667, 0.8333, 0.1117], ["Ga", 0.5, 0.0, 0.1117], ["Ga", 0.6667, 0.3333, 0.1117], ["Ga", 0.8333, 0.6667, 0.1117], ["Ga", 0.8333, 0.1667, 0.1117], ["N", 0.1667, 0.6667, 0.1254], ["N", 0.3333, 1.0, 0.1254], ["N", 0.1667, 0.1667, 0.1254], ["N", 0.3333, 0.5, 0.1254], ["N", 0.5, 0.8333, 0.1254], ["N", 0.5, 0.3333, 0.1254], ["N", 0.6667, 0.6667, 0.1254], ["N", 0.8333, 1.0, 0.1254], ["N", 0.6667, 0.1667, 0.1254], ["N", 0.8333, 0.5, 0.1254], ["N", 0.0, 0.8333, 0.1254], ["N", 1.0, 0.3333, 0.1254], ["Ga", 0.1667, 0.6667, 0.1675], ["Ga", 0.3333, 1.0, 0.1675], ["Ga", 0.1667, 0.1667, 0.1675], ["Ga", 0.3333, 0.5, 0.1675], ["Ga", 0.5, 0.8333, 0.1675], ["Ga", 0.5, 0.3333, 0.1675], ["Ga", 0.6667, 0.6667, 0.1675], ["Ga", 0.8333, 1.0, 0.1675], ["Ga", 0.6667, 0.1667, 0.1675], ["Ga", 0.8333, 0.5, 0.1675], ["Ga", 0.0, 0.8333, 0.1675], ["Ga", 1.0, 0.3333, 0.1675], ["N", 0.0, 0.5, 0.1812], ["N", 0.1667, 0.8333, 0.1812], ["N", 0.0, 0.0, 0.1812], ["N", 0.1667, 0.3333, 0.1812], ["N", 0.3333, 0.6667, 0.1812], ["N", 0.3333, 0.1667, 0.1812], ["N", 0.5, 0.5, 0.1812], ["N", 0.6667, 0.8333, 0.1812], ["N", 0.5, 0.0, 0.1812], ["N", 0.6667, 0.3333, 0.1812], ["N", 0.8333, 0.6667, 0.1812], ["N", 0.8333, 0.1667, 0.1812], ["Ga", 0.0, 0.5, 0.2233], ["Ga", 0.1667, 0.8333, 0.2233], ["Ga", 0.0, 0.0, 0.2233], ["Ga", 0.1667, 0.3333, 0.2233], ["Ga", 0.3333, 0.6667, 0.2233], ["Ga", 0.3333, 0.1667, 0.2233], ["Ga", 0.5, 0.5, 0.2233], ["Ga", 0.6667, 0.8333, 0.2233], ["Ga", 0.5, 0.0, 0.2233], ["Ga", 0.6667, 0.3333, 0.2233], ["Ga", 0.8333, 0.6667, 0.2233], ["Ga", 0.8333, 0.1667, 0.2233], ["N", 0.1667, 0.6667, 0.2371], ["N", 0.3333, 1.0, 0.2371], ["N", 0.1667, 0.1667, 0.2371], ["N", 0.3333, 0.5, 0.2371], ["N", 0.5, 0.8333, 0.2371], ["N", 0.5, 0.3333, 0.2371], ["N", 0.6667, 0.6667, 0.2371], ["N", 0.8333, 1.0, 0.2371], ["N", 0.6667, 0.1667, 0.2371], ["N", 0.8333, 0.5, 0.2371], ["N", 0.0, 0.8333, 0.2371], ["N", 1.0, 0.3333, 0.2371], ["H", 0.3333, 1.0, 0.259], ["H", 0.1667, 0.1667, 0.259], ["H", 0.3333, 0.5, 0.259], ["H", 0.5, 0.8333, 0.259], ["H", 0.6667, 0.6667, 0.259], ["H", 0.6667, 0.1667, 0.259], ["H", 0.8333, 0.5, 0.259], ["H", 0.0, 0.8333, 0.259], ["H", 1.0, 0.3333, 0.259], ["O", 0.669, 0.8907, 0.6984], ["Mg", 0.3196, 0.9628, 0.6689], ["Mg", 0.8652, 0.3571, 0.9393], ["Mg", 0.7218, 0.5683, 0.737], ["O", 0.5365, 0.3561, 0.9123], ["O", 0.1718, 0.192, 0.9126], ["O", 0.3602, 0.5029, 0.9135], ["O", 0.2421, 0.5766, 0.8656], ["Mg", 0.8281, 0.767, 0.7819], ["Mg", 0.5293, 0.6922, 0.7775], ["O", 0.9965, 0.4701, 0.6419], ["O", 0.6249, 0.0571, 0.8722], ["O", 0.8099, 0.0603, 0.9044], ["O", 0.3892, 0.8821, 0.6959], ["Mg", 0.5857, 0.8274, 0.8287], ["Mg", 0.4789, 0.8031, 0.668], ["O", 0.3694, 0.0914, 0.807], ["O", 0.4985, 0.4491, 0.6441], ["O", 0.1804, 0.3568, 0.9621], ["Mg", 0.8579, 0.4824, 0.864], ["O", 0.0587, 0.0447, 0.732], ["O", 0.6855, 0.3473, 0.9594], ["Mg", 0.9839, 0.3057, 0.6613], ["O", 0.9663, 0.1452, 0.6883], ["Mg", 0.3709, 0.8167, 0.7918], ["P", 0.2661, 0.382, 0.7795], ["Mg", 0.1673, 0.0318, 0.9382], ["O", 0.4269, 0.1447, 0.8638], ["O", 0.347, 0.6928, 0.96], ["Mg", 0.7761, 0.4202, 0.7968], ["O", 0.0891, 0.6284, 0.694], ["O", 0.1123, 0.8823, 0.9081], ["Mg", 0.2935, 0.712, 0.7206], ["O", 0.8572, 0.6471, 0.8457], ["Mg", 0.8139, 0.9086, 0.7266], ["O", 0.1719, 0.9985, 0.6887], ["Mg", 0.0254, 0.6483, 0.8264], ["O", 0.4539, 0.8013, 0.7503], ["O", 0.6695, 0.1581, 0.7054], ["O", 0.663, 0.8129, 0.9594], ["O", 0.8587, 0.1992, 0.9601], ["Mg", 0.6586, 0.7257, 0.8828], ["O", 0.5573, 0.9687, 0.8088], ["O", 0.3299, 0.1829, 0.9613], ["P", 0.0045, 0.5155, 0.7165], ["O", 0.3124, 0.8367, 0.8651], ["Mg", 0.1851, 0.3925, 0.8886], ["Mg", 0.1187, 0.2505, 0.7189], ["O", 0.0957, 0.5766, 0.7437], ["P", 0.0762, 0.9332, 0.7159], ["O", 0.852, 0.6767, 0.9592], ["Mg", 0.0183, 0.1967, 0.9397], ["O", 0.4984, 0.2775, 0.6841], ["O", 0.5747, 0.8338, 0.9013], ["O", 0.8052, 0.1511, 0.6437], ["O", 0.3481, 0.1847, 0.641], ["Mg", 0.8443, 0.1738, 0.7155], ["Mg", 0.8945, 0.2497, 0.8875], ["Mg", 0.3, 0.9865, 0.8885], ["O", 0.9994, 0.376, 0.7074], ["O", 0.0298, 0.255, 0.8615], ["O", 0.8188, 0.0631, 0.749], ["O", 0.8953, 0.1274, 0.8068], ["Mg", 0.8321, 0.8354, 0.9416], ["Mg", 0.8137, 0.9855, 0.6638], ["O", 0.2003, 0.4192, 0.8048], ["Mg", 0.7262, 0.0986, 0.7861], ["Mg", 0.5546, 0.9593, 0.7212], ["Mg", 0.6782, 0.5131, 0.939], ["Mg", 0.3304, 0.3471, 0.9405], ["Mg", 0.1481, 0.6449, 0.6551], ["O", 0.3222, 0.6494, 0.6425], ["O", 0.6913, 0.2479, 0.7728], ["O", 0.9283, 0.834, 0.7021], ["Mg", 0.1649, 0.9638, 0.8102], ["O", 0.017, 0.5363, 0.9584], ["O", 0.6171, 0.3025, 0.6393], ["O", 0.6961, 0.7345, 0.7492], ["O", 0.7859, 0.3439, 0.8944], ["O", 0.2244, 0.6946, 0.911], ["O", 0.0631, 0.6494, 0.8695], ["Mg", 0.5807, 0.2095, 0.8912], ["O", 0.4174, 0.6859, 0.8109], ["O", 0.8537, 0.6078, 0.7738], ["O", 0.8528, 0.4824, 0.7201], ["O", 0.1405, 0.2865, 0.7594], ["O", 0.1244, 0.8549, 0.7348], ["O", 0.7974, 0.7225, 0.9057], ["Mg", 0.0063, 0.3151, 0.8239], ["Mg", 0.4532, 0.3853, 0.7133], ["Mg", 0.4499, 0.4276, 0.8861], ["O", 0.3821, 0.6309, 0.6958], ["O", 0.8326, 0.6734, 0.6434], ["O", 0.5387, 0.5836, 0.8575], ["Mg", 0.8985, 0.9677, 0.8274], ["P", 0.6822, 0.9698, 0.8861], ["O", 0.6001, 0.3926, 0.8153], ["Mg", 0.4992, 0.2159, 0.943], ["O", 0.0604, 0.9719, 0.8495], ["Mg", 0.968, 0.799, 0.8772], ["O", 0.7312, 0.9084, 0.86], ["O", 0.9911, 0.9933, 0.6434], ["Mg", 0.0543, 0.7099, 0.7649], ["O", 0.1672, 0.7806, 0.7996], ["O", 0.5604, 0.3695, 0.7441], ["P", 0.2158, 0.6902, 0.8778], ["O", 0.6993, 0.761, 0.8094], ["O", 0.6099, 0.5703, 0.7012], ["P", 0.49, 0.3065, 0.6531], ["O", 0.1586, 0.324, 0.6432], ["O", 0.0343, 0.3655, 0.9159], ["Mg", 0.3112, 0.4804, 0.6681], ["Mg", 0.0363, 0.7177, 0.9399], ["Mg", 0.6784, 0.2961, 0.7332], ["O", 0.5137, 0.5071, 0.96], ["Mg", 0.4911, 0.6631, 0.9409], ["O", 0.3764, 0.5049, 0.7614], ["Mg", 0.1794, 0.519, 0.9403], ["O", 0.6495, 0.8049, 0.6443], ["O", 0.4882, 0.9939, 0.6442], ["O", 0.4399, 0.0453, 0.921], ["Mg", 0.9873, 0.0987, 0.7733], ["Mg", 0.4736, 0.0408, 0.8359], ["O", 0.3303, 0.2975, 0.7914], ["O", 0.1611, 0.8239, 0.6432], ["Mg", 0.4962, 0.2618, 0.7815], ["O", 0.9938, 0.9407, 0.7906], ["Mg", 0.5482, 0.6932, 0.7186], ["Mg", 0.3484, 0.5254, 0.8373], ["Mg", 0.1452, 0.1594, 0.6663], ["Mg", 0.9966, 0.8295, 0.6606], ["Mg", 0.6711, 0.585, 0.8298], ["Mg", 0.1325, 0.152, 0.8704], ["O", 0.3036, 0.3332, 0.8572], ["O", 0.1954, 0.8642, 0.9612], ["O", 0.9194, 0.4393, 0.8253], ["O", 0.9963, 0.0071, 0.9585], ["Mg", 0.6679, 0.6444, 0.6634], ["Mg", 0.6452, 0.1556, 0.6635], ["Mg", 0.4021, 0.2583, 0.833], ["Mg", 0.345, 0.8543, 0.9388], ["O", 0.2736, 0.319, 0.6936]]}, "definitions": "The barrier for holes is the channel's valence edge less the insulator's, and that for electrons is the insulator's conduction edge less the channel's. By our own rule, the glass's valence edge passes over one filled level for every 20 anions, which in oxides usually puts it 0.2 to 0.7 eV under the highest, and with nitrogen can put it further. Its conduction edge passes over up to as many empty levels that are spread over fewer than ten atoms.", "run_times": ["r²SCAN and HSE06 on the channel's crystal (4 atoms): 11 s on 16 vCPUs (Intel Xeon).", "melt, quench and vibrations of the glass with PET-MAD, 6 runs (129 atoms): 1,423 to 2,950 s each on 4 vCPUs (AMD EPYC, Intel Xeon).", "r²SCAN relaxation of the glass in the DFT code, 6 runs (129 atoms): 160 to 413 s each on 16 vCPUs (Intel Xeon).", "levels of the glass in the DFT code, once with HSE06 and twice with dielectric-dependent PBE0, 6 runs (129 atoms): 601 to 779 s each on 16 vCPUs (Intel Xeon).", "melt and quench of the insulator on the channel with PET-MAD, 10 runs (310 atoms): 1,066 to 3,032 s each on 16 vCPUs (AMD EPYC, Intel Xeon).", "r²SCAN relaxation of the stack in the DFT code, 10 runs (400 atoms): 438 to 1,544 s each on 16 vCPUs (Intel Xeon)."]}